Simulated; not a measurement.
{"formula": "CaScPt2Zn2", "space_group": "P-3m1", "property": "plasma frequency and Fermi velocity", "method": {"name": "r²SCAN", "program": "The DFT code and BoltzTraP2 26.3.1", "known_error": "In our tests on 28 metals, its plasma frequencies missed the measured ones by 13% in the median and were mostly too high, most of all in the magnets Fe and FeSn, at 1.7 and 2.6 times the measured."}, "notes": ["BoltzTraP2 interpolated the bands from 1476 irreducible k-points. The sums over the Fermi surface are at 300 K, without spin–orbit coupling. The plasma frequency is Drude's, unscreened. All electrons are taken to have one mean free path λ, which isn't calculated. Correlations that make electrons heavier are left out."], "values": {"plasma_frequency_eV": 5.18, "rms_fermi_velocity_1e5_m_per_s": 5.41, "resistivity_times_mean_free_path_1e-16_ohm_m2": 11.2, "lowest_plasma_frequency_eV": 3.8, "highest_plasma_frequency_eV": 5.74, "resistivity_times_mean_free_path_along_best_axis_1e-16_ohm_m2": 9.43, "resistivity_times_mean_free_path_along_worst_axis_1e-16_ohm_m2": 17.8}, "structure": {"cell": {"a": 4.355, "c": 7.005}, "sites": [["Ca", "1a", 0, 0, 0], ["Sc", "1b", 0, 0, 0.5], ["Pt", "2d", "1/3", "2/3", 0.2964], ["Zn", "2d", "1/3", "2/3", 0.7095]], "relaxed_in": "r²SCAN", "starting_structure": "a calculated one from the Alexandria database"}, "ground_state": {"method": "r²SCAN", "program": "dft", "energy_above_hull_meV_per_atom": 76, "magnetic_order": "none"}, "notes_on_the_results": {"notes": ["The plasma frequency is 5.74 eV in the ab plane and 3.80 along c, with a root mean square of 5.18. On their own k-mesh, these sums have 0.67 states per eV and atom at the Fermi level.", "The resistivity times λ is 9.43 × 10⁻¹⁶ Ω m² in the ab plane and 17.8 along c, with a harmonic mean of 11.2."]}, "run_times": {"this_property": ["r²SCAN single point with band energies, 2 runs (6 atoms, 450 k-points): 24 s (bands at 82 k-points) and 29 s (bands at 238 k-points) on 4 vCPUs (Intel Xeon).", "r²SCAN single point with band energies, 5 runs (6 atoms, 450 k-points): from 12 s to 19 s (both of those: bands at 320 k-points) on 16 vCPUs (Intel Xeon), summing to 78 s.", "BoltzTraP2, band interpolation and Boltzmann transport, 4 runs (6 atoms, 5 bands): from 7 s (82 irreducible k-points) to 23 s (1,476 irreducible k-points) on 4 vCPUs (AMD EPYC), summing to 49 s.", "Together these used 28 vCPU-minutes."]}}